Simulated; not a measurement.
{"property": "core-level binding energies and their shifts (XPS)", "surface": "amorphous HfO₂ with 6.7 OH per nm²", "species": "SiH3(NMe2) ((dimethylamino)silane), adsorbed whole. Its N is bonded to 1 Hf of the surface.", "structure_from": "r²SCAN+rVV10 in our DFT code relaxed it, after a search with a learned potential. It's the lowest structure found in which the adsorbate stays whole, and its reactions, which may lead lower, weren't searched for. In that functional it lies at -1.05 eV from the clean slab and the free adsorbate.", "series": ["Core levels after adsorption of the dimethylaminosilanes on amorphous HfO₂ with 6.7 OH per nm², changing the number of amino groups", "Core levels after adsorption of the monoaminosilanes on amorphous HfO₂ with 6.7 OH per nm², changing the amino group", "Core levels after adsorption of SiH3(NMe2) on hydroxylated amorphous oxides, changing the oxide", "Core levels after adsorption of SiH3(NMe2) on hydroxylated HfO₂, changing its form and face", "Core levels after adsorption of SiH3(NMe2) on amorphous HfO₂, changing how the surface is ended"], "slab": "The slab was cut from a glass that the learned potential PET-MAD-S 1.6 quenched from the melt, and that r²SCAN+rVV10 relaxed to zero stress. Its lower part is held, and carries three split water molecules. That potential placed the water, and annealed the slab, and r²SCAN+rVV10 then chose among several forms. Here its cell has 63 O, 28 Hf, 23 H, Si, 2 C and N in all, on 1.19 nm², which makes 0.84 of the added species per nm². This is one patch of 1.2 nm² of one glass, whose sites differ from each other and from other patches'.", "definition": "A binding energy is the energy that takes one electron out of that atom's core shell, with the other electrons relaxed and the nuclei held, as in the main line of an X-ray photoelectron spectrum (XPS). It counts from the clean face's vacuum level, with the substrate's own lines held where they are on the clean face, as spectra are aligned in practice. A measured spectrum counts from the sample's Fermi level, and so lies several eV lower, so it's the distances between the lines here, the substrate's included, that compare with one. A shift is this line less the other, so that a positive one is a higher binding energy. Its initial-state part is the change in the depth of the shell's Kohn–Sham level without a hole, and its final-state part is the rest, which is negative where the hole is better screened. Satellites, multiplets and vibrations are left out.", "method": "Plane-wave PAW DFT in VASP 6.6.1, in r²SCAN, HSE06 and PBEsol, all on that one structure, with a cutoff of 450 eV, real-space projectors, Gaussian smearing of 0.05 eV, the Γ point, and the Coulomb kernel cut off across the vacuum. The PAW files are O, Hf_sv_GW, H, Si_GW, C and N_GW. Each energy is the difference of two self-consistent total energies, with and without the hole (ΔSCF). The hole is spherical and has no spin, and the rest of the core is frozen. The runs have no spin. The electron leaves the slab. Our own classical correction turns the thin slab, with a hole in every cell, into a thick solid with one hole. It treats the hole as a charge in a layered dielectric (after Komsa and Pasquarello, Phys. Rev. Lett. 110, 095505, 2013), whose permittivity is the slab's own answer to a field in r²SCAN. With a hole the bands' fillings are held, with few or no empty bands, so VASP's warnings of too few bands and of their order are expected. The energy is minimised until a step gains under 3 meV, or for at most 16 steps (twice, if those still gain over 30), in PBEsol from the ground state's orbitals, and then in each other functional from the last one's. That aims at the state which grows out of the ground state, though where the hole pulls an empty level down, electrons can drift into it. Charges are Bader's, from critic2, and count the hole's own. They're only a rough guide to a shift, since a hole makes its atom's basin swell, and the border between two atoms of one element moves easily. So a species' gain of Bader electrons overstates what the hole draws from the slab, most of all where its atom is bonded to the surface. A bond here is a distance within about 0.4 Å of the sum of two covalent radii.", "scale": "The calculation gives only differences, so each functional is made to match one measured line of each element, which no shift depends on: Si 2p3/2 at 107.1 eV in SiH4 gas (our estimate from the 107.3 eV that Ozaki et al., 2016 give for Si 2p, which we take for the doublet's centre); N 1s at 405.52 eV in NH3 gas (as given by Jana and Herbert, 2023); C 1s at 290.84 eV in CH4 gas (as given by Wang and Chong, 2025); Hf 4f7/2 at 14.2 eV from the Fermi level in hafnium (as given by the X-Ray Data Booklet), with HSE06 made to match r²SCAN on HfCl4 gas instead; O 1s at 539.9 eV in H2O gas (as given by Ozaki et al., 2016). ", "known_errors": "Our lab check was on OH, water and small molecules on oxides, half of them on TiO₂. r²SCAN missed 14 measured shifts between two lines of one element in one sample by 0.30 eV on average, or 11% of their mean size (HSE06 by 0.31 eV and PBEsol by 0.29 eV), and by 1.1 at most, and had the right sign in 14 of the 14 of 0.2 eV or more. It missed 4 distances between lines of unlike elements by 0.34 eV on average, or 0.16% (HSE06 by 0.26 eV and PBEsol by 0.53 eV), and by 0.5 at most. That met our own marks. It had no case like this one, with such a species on this sort of substrate, so these values' errors may be larger. A transition metal's own line in a compound is less sure: r²SCAN missed 6 measured shifts of Ti, Cr, Fe and Co between gases by 0.45 eV on average, or 18% (HSE06 by 0.30 eV). The scale of Hf is set in a metallic crystal, and carries over to other materials less well. On such scales r²SCAN's binding energies of gases were off from measurements by -0.1 to +0.1 eV for Sn, -1.2 to -0.3 eV for Ti, -1.1 to -0.3 eV for Cr, +0.3 to +0.4 eV for Fe and +0.2 to +0.9 eV for Co (at most 0.3%), and no other element was tested. A distance between such a line and another element's has that error too, and shifts between like compounds should be surer. On the molecules by which we chose the PAW files, r²SCAN's shifts differed on average from those of all-electron PySCF, whose whole core relaxes, by 0.18 eV for Si (7%; 6 molecules; 0.11 eV in the final-state part alone), 0.04 eV for N (1%; 8 molecules; 0.02 eV in the final-state part alone), 0.05 eV for C (1%; 10 molecules; 0.03 eV in the final-state part alone), 0.04 eV for Hf (2%; 3 molecules; 0.25 eV in the final-state part alone) and 0.03 eV for O (2%; 8 molecules; 0.05 eV in the final-state part alone). In tests on a few insulators and semiconductors, a line moved by 0.03 eV on average and 0.16 at most with the holes twice as far apart, at the same coverage (21 holes, in PBEsol); by 0.03 eV on average and 0.10 at most with a thicker slab (9 holes, in PBEsol); by 0.01 eV on average and 0.08 at most with a finer k-mesh (15 holes, in PBEsol); by 0.03 eV on average and 0.13 at most with a cutoff of 600 eV and exact projectors (9 holes, in r²SCAN). Between our thin slabs of one compound, the distance of the substrate's own lines from each other varies by up to about 0.4 eV (0.7 in SrTiO₃). No shift of a surface species from a free molecule was checked against measurements, and such a one also has the error of the face's vacuum level. The lines are for this coverage, and include the field of the species in the other cells. In three PBEsol tests outside metals, a quarter of the coverage moved a line by 0.14 to 0.37 eV, or 14 to 27% of the species' change to the vacuum level. A line also depends on its structure: bonds 0.02 Å shorter moved one molecule's Hf 4f by 0.22 eV.", "substrate": {"about": "Its own lines are of a hole on one atom near the clean slab's middle, which is only 6 Å under its outermost atoms, moved by their initial-state shifts to the mean of that element's atoms there.", "binding_energy_eV": {"Hf 4f7/2": {"r²SCAN": 20.53, "HSE06": 20.5, "PBEsol": 20.19}, "O 1s": {"r²SCAN": 534.35, "HSE06": 534.35, "PBEsol": 534.51}}, "standard_deviation_of_those_atoms'_levels_in_r²SCAN_eV": {"Hf": 0.2, "O": 0.3}, "electronic_permittivity_in_the_slab's_middle_in_r²SCAN": 4.4, "change_of_the_vacuum_level_from_the_clean_face's_in_r²SCAN_eV": -0.23}, "lines": [{"line": "Si 2p3/2", "atom": "Si1", "which_is": "Si in SiH3(NMe2), bonded to 3 H and N", "atoms_like_it_with_itself": 1, "bond_lengths_ang": {"H": [1.48, 1.48, 1.49], "N": [1.79]}, "height_over_the_clean_face's_outermost_heavy_atom_ang": -0.3, "binding_energy_eV": {"r²SCAN": 105.93, "HSE06": 105.98, "PBEsol": 105.82}, "shifts": [{"from": "free SiH3(NMe2)'s Si bonded to 3 H and N", "eV": {"r²SCAN": -0.78, "HSE06": -0.75, "PBEsol": -0.86}, "initial-state_part_in_r²SCAN_eV": 0.47, "final-state_part_in_r²SCAN_eV": -1.25}], "in_r²SCAN": {"bader_charge_without_and_with_the_hole_e": [2.72, 1.95], "species'_gain_of_bader_electrons_with_the_hole": 0.14, "correction_for_the_hole's_images_already_included_eV": 2.8}}, {"line": "N 1s", "atom": "N2", "which_is": "N in SiH3(NMe2), bonded to 2 C and Si, and to Hf of the surface", "atoms_like_it_with_itself": 1, "bond_lengths_ang": {"C": [1.48, 1.48], "Si": [1.79], "surface Hf": [2.59]}, "height_over_the_clean_face's_outermost_heavy_atom_ang": -1.0, "binding_energy_eV": {"r²SCAN": 403.88, "HSE06": 403.96, "PBEsol": 403.96}, "shifts": [{"from": "free SiH3(NMe2)'s N bonded to 2 C and Si", "eV": {"r²SCAN": -0.46, "HSE06": -0.41, "PBEsol": -0.55}, "initial-state_part_in_r²SCAN_eV": 1.01, "final-state_part_in_r²SCAN_eV": -1.47}], "in_r²SCAN": {"bader_charge_without_and_with_the_hole_e": [-1.51, -1.32], "species'_gain_of_bader_electrons_with_the_hole": 0.15, "correction_for_the_hole's_images_already_included_eV": 2.72}}, {"line": "C 1s", "atom": "C3", "which_is": "C in SiH3(NMe2), bonded to 3 H and N", "atoms_like_it_with_itself": 2, "bond_lengths_ang": {"H": [1.09, 1.09, 1.1], "N": [1.48]}, "height_over_the_clean_face's_outermost_heavy_atom_ang": -0.1, "binding_energy_eV": {"r²SCAN": 290.48, "HSE06": 290.53, "PBEsol": 290.38}, "shifts": [{"from": "free SiH3(NMe2)'s C bonded to 3 H and N", "eV": {"r²SCAN": -1.07, "HSE06": -1.03, "PBEsol": -1.15}, "initial-state_part_in_r²SCAN_eV": 0.22, "final-state_part_in_r²SCAN_eV": -1.29}], "in_r²SCAN": {"bader_charge_without_and_with_the_hole_e": [0.35, -0.78], "species'_gain_of_bader_electrons_with_the_hole": 0.12, "range_of_the_like_atoms'_initial-state_shifts_from_this_one_eV": [0.0, 0.13], "correction_for_the_hole's_images_already_included_eV": 2.82}}, {"line": "Hf 4f7/2", "atom": "Hf4", "which_is": "surface Hf bonded to 6 O, and to N of the species", "atoms_like_it_with_itself": 1, "bond_lengths_ang": {"O": [2.01, 2.06, 2.08, 2.11, 2.21, 2.27], "species N": [2.59]}, "height_over_the_clean_face's_outermost_heavy_atom_ang": -3.2, "binding_energy_eV": {"r²SCAN": 20.77, "HSE06": 20.76, "PBEsol": 20.4}, "shifts": [{"from": "the substrate's own line", "eV": {"r²SCAN": 0.24, "HSE06": 0.26, "PBEsol": 0.21}, "initial-state_part_in_r²SCAN_eV": 0.21, "final-state_part_in_r²SCAN_eV": 0.03}], "in_r²SCAN": {"bader_charge_without_and_with_the_hole_e": [2.62, 2.75], "correction_for_the_hole's_images_already_included_eV": 2.43}}], "agreement_of_the_functionals": {"shifts_whose_sign_they_agree_on": 4, "shifts_whose_sign_they_disagree_on": 0, "their_mean_span": "0.11 eV, or 17% of the shifts' mean size"}, "clean_face's_top_atoms'_binding_energies_in_r²SCAN_eV": ["Hf bonded to 6 O, 3.3 Å deep: 20.79", "Hf bonded to 7 O, 3.3 Å deep: 20.74"], "structure": {"about": "In Å, with z along the outward normal. The atoms with lines are numbered, and the rest of the species and the slab's nearest atoms follow.", "cell_ang": [[11.045, 0.0, 0.0], [-0.301, 10.819, 0.0], [0.0, 0.0, 24.0]], "atoms": ["Si1 0.00 0.00 0.00", "N2 -0.82 1.42 -0.71", "C3 -1.86 1.95 0.18", "Hf4 -1.75 0.43 -2.92", "H 1.44 0.00 -0.34", "H -0.70 -1.24 -0.43", "H -0.14 0.13 1.48", "C 0.14 2.51 -0.98", "H -2.40 2.75 -0.33", "H -1.43 2.35 1.11", "H -2.57 1.17 0.44", "H -0.37 3.30 -1.55", "H 0.51 2.95 -0.04", "H 0.99 2.14 -1.54", "O -2.71 -0.08 -4.62", "O -0.84 1.98 -3.92", "O 0.27 -0.05 -2.81", "O -3.32 0.03 -1.56", "O -3.12 2.17 -3.01", "O -1.44 -1.79 -3.31", "O -4.78 3.04 -0.55", "H -4.81 2.99 0.41", "O 2.90 1.50 -3.11", "H -3.44 -0.92 -1.36", "O -1.41 4.95 -3.37", "H -6.94 0.17 -0.75", "O 1.28 3.43 -3.99", "Hf 1.09 1.33 -4.21", "O -2.82 -2.91 -1.25", "H 2.99 4.46 -0.62", "O 2.63 -1.94 -2.31", "Hf 3.21 3.59 -3.04", "Hf 0.53 5.42 -3.61", "Hf -4.79 1.59 -2.11", "O 3.67 3.85 -0.95", "O 2.09 5.31 -2.37", "H -4.04 5.41 0.76", "O -0.24 7.09 -2.55"]}, "run_times": ["the ground state of a slab in VASP, in PBEsol and then r²SCAN and then HSE06, with its answer to a field (118 atoms): 1,239 s on 16 vCPUs (Intel Xeon).", "a core hole of a slab in VASP, in PBEsol and then r²SCAN and then HSE06, 4 runs (118 atoms): 1,131 to 1,640 s each on 16 vCPUs (AMD EPYC, Intel Xeon)."]}